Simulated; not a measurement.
{"film": "organosilicate glass (SiCOH) with CH₂ as a quarter of its bridges", "gas": "HF", "method": "Plane-wave PAW DFT in VASP 6.6.1, at Γ, in fixed periodic cells with one neutral molecule or atom of the gas. The learned potential PET-MAD-S 1.6, with D3, proposed the sites and paths, and chose the optimiser's steps. Any structure here was then relaxed on r²SCAN+rVV10's own forces, with a cutoff of 400 eV and VASP's standard PAW datasets for most non-metals. Those settings also gave the vibrations, and leave multiple bonds such as N₂'s about 1% too long. Energies are single points at those structures, with more accurate datasets and a cutoff of 600 eV, in r²SCAN+rVV10, rev-vdW-DF2, PBE0-D3(BJ) and r²SCAN. The last lacks long-range dispersion, and any of them may prefer another site or path than the first's. Spin is assumed to be absent. Energies have no zero-point or thermal term, unless they say so.", "cells": "The film is modelled by 5 periodic cells, with no surface, which were chosen from 12 for a low energy and a wide gap. Each was built from chosen groups, with no dangling bond, by Wooten, Winer and Weaire's bond switching on our own rough springs, at a chosen 1.75 g/cm³, so its chemistry is assumed, and a deposited film has more defects. The learned potential PET-MAD-S 1.6 then relaxed each, with or without a brief anneal, and kept whichever of 50 or more local disturbances lowered it, and r²SCAN+rVV10 relaxed it to zero stress. This case tried 5 of them, with their atoms relaxed again in VASP.", "check_against_measurements": "This case has no verdict of its own. r²SCAN+rVV10's medians, with zero-point energy, were compared with measurements by marks that were set beforehand. For He, Ne, H₂, O₂, Ar and N₂ in plain, melt-quenched amorphous SiO₂ they're 0.07 eV from silica glass's heats of solution on average, and five bind too strongly. That passes the mark of 0.1 eV, but is 64% of their mean size, so it shows little more than that they're small. SiO₂ of ordinary density that was built by bond switching does the same.", "known_errors": "These are in r²SCAN+rVV10, with percentages of the values' mean size. A case's cells scatter by 0.12 eV (33%) on average, as a standard deviation, so a median of five is itself rough. In cells of 22 films, nearly all of light elements, eight k-points, relaxing at the final settings, or single points in a second code (our DFT code) each moved the value by at most 0.006 eV (under 2%) on average, as did eight copies of the cell with one molecule, in the learned potential. A harder search from another seed found a site more than 0.05 eV lower in 1 of 30 cells, by 0.38 eV (57% of that one).", "film_alone": {"atoms_in_a_cell": {"Si": 32, "C": 16, "O": 48, "H": 32}, "density_g_per_cm3": 1.84, "median_gap_at_Γ_eV": {"r²SCAN+rVV10": 5.43, "rev-vdW-DF2": 4.61, "PBE0-D3(BJ)": 7.08, "r²SCAN": 5.59}}, "definitions": "A cell's energy of solution is that of moving one molecule or atom from the vacuum to the lowest site found in that cell, and is negative where it binds. The gas has to stay whole, with no new covalent bond, though it may bind to a metal's ion, and H₂O, NH₃, HF and H₂ to any cation. The potential relaxed it from dozens of starts in each cell, and r²SCAN+rVV10 from the lowest few of those. A real film also has rare sites that cells so small lack, which could hold the first of a gas more tightly. The gas's vibrations are harmonic, with the film held. One whose force constant is negative or under 0.05 eV/Å² is listed as soft, and is raised to that wherever it's used. The film's strain energy is that of its atoms as they stand, with the gas taken away, minus the relaxed film's. Two of the film's atoms count as bonded up to 0.33 Å beyond their covalent radii's sum, but not a metal to a metal, Si or Ge, nor two cations that only share an edge. A bond is listed as broken or made only if their distance also changes by more than 0.5 Å.", "cells_with_a_value": 5, "free_gas_in_r²SCAN+rVV10": {"bonds_Å": [0.929], "wavenumbers_per_cm": [4100]}, "median_energy_of_solution_eV": {"r²SCAN+rVV10": -0.59, "rev-vdW-DF2": -0.54, "PBE0-D3(BJ)": -0.52, "r²SCAN": -0.47}, "methods_with_dispersion_agree": {"on_the_sign": true, "spread_eV": 0.07, "as_a_percent_of_r²SCAN+rVV10's": 12}, "r²SCAN+rVV10's_median_with_the_gas's_zero-point_energy_eV": -0.51, "by_cell": {"cell 1": {"energy_above_the_free_gas_eV": {"r²SCAN+rVV10": -0.59, "rev-vdW-DF2": -0.47, "PBE0-D3(BJ)": -0.46, "r²SCAN": -0.44}, "r²SCAN+rVV10": {"zero-point_energy_above_the_free_gas's_eV": 0.08, "gas's_wavenumbers_per_cm": [80, 120, 230, 770, 860, 3310], "gas's_bonds_Å": [0.963], "nearest_contacts_Å": "H···O 1.61, F···H 2.35, H···H 2.51, H···Si 2.64, H···O 2.67, H···Si 2.68", "gas's_Bader_charge": -0.06, "from_its_centre_to_the_untouched_film's_nearest_atom_Å": 2.38, "film's_largest_move_Å": "O 0.07", "film's_strain_energy_eV": 0.07, "film's_bonds_changed": "none", "gas's_atoms_from_its_centre_Å": "F 0.01 0.04 -0.03; H -0.13 -0.75 0.51", "film's_atoms_within_4_Å_of_that_centre": "H 1.22 1.73 1.06; O -0.56 -1.88 1.57; H -0.80 -1.80 -1.68; H -1.91 1.25 1.50; O 0.30 2.48 -1.40; O -2.77 -1.10 0.33; O 3.01 -0.57 0.29; H -2.11 1.75 -1.42; O 0.36 0.48 -3.06; C -1.66 -1.46 -2.28; Si 1.26 1.69 -2.46; C 2.24 2.11 1.00; O 2.56 1.13 -1.68; H 0.31 0.77 3.18; Si 3.15 0.99 -0.16; Si -2.21 -1.96 1.58; Si -1.24 0.16 -3.11; Si 0.35 -1.69 2.97; O 1.86 -1.75 2.40; Si -3.18 -1.41 -1.22; C -2.30 1.55 -2.48; C -0.16 -0.07 3.72; C -2.48 1.45 2.42; H 2.72 1.98 1.98; Si 3.27 -1.39 1.67"}}, "cell 2": {"energy_above_the_free_gas_eV": {"r²SCAN+rVV10": -0.59, "rev-vdW-DF2": -0.54, "PBE0-D3(BJ)": -0.52, "r²SCAN": -0.47}, "r²SCAN+rVV10": {"zero-point_energy_above_the_free_gas's_eV": 0.07, "gas's_wavenumbers_per_cm": [50, 100, 180, 610, 770, 3540], "gas's_bonds_Å": [0.953], "nearest_contacts_Å": "H···O 1.72, F···H 2.41, H···O 2.46, F···H 2.50, H···Si 2.70, H···O 2.73", "gas's_Bader_charge": -0.04, "from_its_centre_to_the_untouched_film's_nearest_atom_Å": 2.44, "film's_largest_move_Å": "H 0.07", "film's_strain_energy_eV": 0.05, "film's_bonds_changed": "none", "gas's_atoms_from_its_centre_Å": "F -0.01 -0.03 0.04; H 0.25 0.52 -0.70", "film's_atoms_within_4_Å_of_that_centre": "H -1.17 -2.14 0.04; H -0.48 0.38 2.46; O 0.71 1.26 -2.18; O 2.33 1.64 -0.02; H 1.83 -0.79 2.24; O 0.71 -1.29 -2.70; H -0.57 2.12 2.47; Si 3.22 0.48 0.68; C -0.26 1.26 3.08; Si 1.39 0.11 -3.12; C 2.52 0.06 2.33; O 3.37 -0.78 -0.36; C -1.55 -3.16 0.19; O 0.89 -3.44 -1.18; Si 0.49 2.89 -2.45; Si 1.60 1.44 3.25; H -1.77 -3.26 1.26"}}, "cell 3": {"energy_above_the_free_gas_eV": {"r²SCAN+rVV10": -0.65, "rev-vdW-DF2": -0.59, "PBE0-D3(BJ)": -0.57, "r²SCAN": -0.53}, "r²SCAN+rVV10": {"zero-point_energy_above_the_free_gas's_eV": 0.07, "gas's_wavenumbers_per_cm": [60, 100, 210, 770, 880, 3290], "gas's_bonds_Å": [0.964], "nearest_contacts_Å": "H···O 1.61, F···H 2.41, F···H 2.43, H···H 2.48, H···H 2.50, H···H 2.54", "gas's_Bader_charge": -0.05, "from_its_centre_to_the_untouched_film's_nearest_atom_Å": 2.44, "film's_largest_move_Å": "O 0.11", "film's_strain_energy_eV": 0.06, "film's_bonds_changed": "none", "gas's_atoms_from_its_centre_Å": "F -0.03 -0.04 -0.01; H 0.60 0.67 0.16", "film's_atoms_within_4_Å_of_that_centre": "H -2.27 0.53 -0.69; H -0.51 -2.02 -1.32; O 1.59 1.89 0.51; H 0.35 0.45 2.64; H 1.72 -0.48 2.05; H 0.09 1.78 -2.07; H -1.99 0.24 2.14; C 1.44 0.34 2.73; H 1.76 1.26 -2.30; C 1.12 2.14 -2.17; C -0.77 -2.22 -2.36; C -3.16 1.13 -0.46; H 0.38 -2.95 1.69; H -2.78 2.04 0.03; H -1.69 -1.64 -2.57; Si 1.60 3.05 -0.67; Si 2.23 1.81 2.02; O 2.02 -1.66 -2.73; Si 0.56 -1.59 -3.48; C -3.03 0.02 2.41"}}, "cell 4": {"energy_above_the_free_gas_eV": {"r²SCAN+rVV10": -0.58, "rev-vdW-DF2": -0.56, "PBE0-D3(BJ)": -0.54, "r²SCAN": -0.47}, "r²SCAN+rVV10": {"zero-point_energy_above_the_free_gas's_eV": 0.07, "gas's_wavenumbers_per_cm": [30, 90, 190, 700, 810, 3430], "gas's_bonds_Å": [0.958], "nearest_contacts_Å": "H···O 1.65, F···H 2.29, H···Si 2.66, F···H 2.71, H···O 2.87, F···H 2.87", "gas's_Bader_charge": -0.04, "from_its_centre_to_the_untouched_film's_nearest_atom_Å": 2.26, "film's_largest_move_Å": "H 0.25", "film's_strain_energy_eV": 0.06, "film's_bonds_changed": "none", "gas's_atoms_from_its_centre_Å": "F 0.00 -0.04 -0.02; H 0.03 0.79 0.45", "film's_atoms_within_4_Å_of_that_centre": "H 0.81 0.07 -2.16; O -0.09 2.04 1.52; H -2.65 -0.30 0.47; H 0.40 -2.42 1.54; O 0.00 0.00 3.21; H 2.87 -0.40 1.45; C 1.05 0.59 -3.09; Si -0.69 1.42 2.93; O -0.48 2.78 -2.16; O 2.91 1.90 -1.40; C 0.77 -2.63 2.55; C -3.69 0.01 0.71; Si 0.23 3.62 1.07; H 3.39 -1.70 0.39; O 1.43 3.54 0.00; O -2.29 1.33 2.80; Si -0.26 1.83 -3.47; H 2.49 -1.88 -2.42; C 3.44 -1.34 1.42"}}, "cell 5": {"energy_above_the_free_gas_eV": {"r²SCAN+rVV10": -0.58, "rev-vdW-DF2": -0.52, "PBE0-D3(BJ)": -0.51, "r²SCAN": -0.45}, "r²SCAN+rVV10": {"zero-point_energy_above_the_free_gas's_eV": 0.07, "gas's_wavenumbers_per_cm": [50, 60, 250, 760, 890, 3260], "gas's_bonds_Å": [0.965], "nearest_contacts_Å": "H···O 1.55, F···H 2.07, F···H 2.48, H···Si 2.71, H···Si 2.77, H···O 2.90", "gas's_Bader_charge": -0.06, "from_its_centre_to_the_untouched_film's_nearest_atom_Å": 2.03, "film's_largest_move_Å": "H 0.16", "film's_strain_energy_eV": 0.06, "film's_bonds_changed": "none", "gas's_atoms_from_its_centre_Å": "F 0.02 -0.03 -0.04; H -0.38 0.50 0.67", "film's_atoms_within_4_Å_of_that_centre": "H 0.45 -1.50 -1.42; O -1.05 1.31 1.81; H 0.11 -1.96 1.51; H -1.62 -2.41 -0.70; C 1.01 -2.31 -1.92; O 2.72 -1.93 0.28; C -0.54 -2.37 2.30; O 2.77 0.16 1.88; O -2.81 -0.67 1.73; Si -2.58 0.83 2.21; Si -2.28 -2.22 1.66; Si -0.38 2.77 2.25; H 1.93 2.59 1.70; C -2.50 -2.75 -0.14; O 0.82 -0.26 3.63; H 0.27 -3.06 -2.22; Si 2.11 -3.11 -0.66; Si 1.98 0.77 3.17; C 1.38 2.44 2.63; Si 3.53 -1.20 1.45"}}}, "run_times": ["r²SCAN+rVV10 relaxation and vibrations of the free gas, in VASP (2 atoms): 341 s on 16 vCPUs (Intel Xeon).", "single points in r²SCAN+rVV10, then rev-vdW-DF2, then r²SCAN, then PBE0-D3(BJ), in VASP, 16 runs (2 to 130 atoms): 238 to 2,360 s each on 16 vCPUs (AMD EPYC, Intel Xeon).", "r²SCAN+rVV10 relaxation of the film alone, in VASP, 8 runs (128 atoms): 177 to 612 s each on 16 vCPUs (AMD EPYC, Intel Xeon).", "the search for sites and paths with the learned potential PET-MAD-S 1.6, 5 runs (130 atoms): 2,927 to 9,895 s each on 16 vCPUs (AMD EPYC, Intel Xeon).", "r²SCAN+rVV10 relaxation of the gas at a site, in VASP, 20 runs (130 atoms): 225 to 873 s each on 16 vCPUs (AMD EPYC, Intel Xeon).", "r²SCAN+rVV10 search for the saddle at a top, in VASP, 39 runs (130 atoms): 314 to 3,881 s each on 16 vCPUs (AMD EPYC, Intel Xeon).", "r²SCAN+rVV10 relaxations from both sides of the highest top, in VASP, 7 runs (130 atoms): 920 to 1,727 s each on 16 vCPUs (AMD EPYC).", "single points in r²SCAN+rVV10, in VASP, 10 runs (128 atoms): 243 to 305 s each on 16 vCPUs (AMD EPYC, Intel Xeon).", "r²SCAN+rVV10 vibrations of the gas in the held film, in VASP, 10 runs (130 atoms): 435 to 1,000 s each on 16 vCPUs (AMD EPYC, Intel Xeon)."]}